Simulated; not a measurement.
{"formula": "K3Na2SnP3", "space_group": "Cmce", "property": "Bader charges", "method": {"name": "r²SCAN+rVV10, with Bader's analysis of the density", "program": "our DFT code", "known_error": "In our tests on over 100 crystals, our DFT code's and VASP's mean charges of an element differed by 0.01 e in the median, and by about 0.3 e at most, in perchlorates, where our DFT code's match a calculation with all the electrons."}, "notes": ["Sites are numbered by element in the order of the structure's list, and are given only where an element's atoms differ by 0.05 e or more.", "A Bader charge is not an oxidation state: in a salt it's usually smaller, and in an alloy it also counts how the atoms share the space.", "Our own script averages the atoms' charges, and gives any maximum of the density on a bond between two like atoms of a non-metal or metalloid to those atoms.", "The values leave out spin–orbit coupling.", "The remaining notes are on the crystal's structure and ground state.", "The gap in r²SCAN+rVV10 is typically 20 to 30% too narrow, by our tests."], "structure": {"cell": {"a": 19.827, "b": 6.617, "c": 14.904}, "sites": [["K", "8f", 0, 0.2359, 0.1802], ["K", "16g", 0.1673, 0.228, 0.8239], ["Na", "8d", 0.0808, 0, 0], ["Na", "8d", 0.2446, 0, 0], ["Sn", "8d", 0.4114, 0, 0], ["P", "8f", 0, 0.2043, 0.407], ["P", "16g", 0.1583, 0.2205, 0.604]], "relaxed_in": "r²SCAN+rVV10", "starting_structure": "a calculated one from the Materials Project"}, "values": {"mean_charges_e": {"K": 0.76, "Na": 0.79, "Sn": 0.81, "P": -1.56}, "charges_of_unlike_sites_e": {"P1": -1.41, "P2": -1.63}, "mean_basin_volumes_Å3": {"K": 24.0, "Na": 9.7, "Sn": 22.1, "P": 43.7}}, "ground_state": {"method": "r²SCAN+rVV10", "program": "our DFT code", "energy_above_hull_meV_per_atom": 0, "magnetic_order": "none"}, "run_times": {"this_property": ["Our DFT code, r²SCAN+rVV10 single point with Bader charges (36 atoms, 48 k-points): 41 s on 16 vCPUs (AMD EPYC)."]}}